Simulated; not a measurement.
{"formula": "TlIn2PuI6", "space_group": "R3", "property": "magnetic ground state among collinear orders", "method": {"name": "r²SCAN+rVV10", "program": "dft", "known_error": "On compounds of Ce, Yb and the actinides in our tests, it told rightly whether a magnet has a net moment or is an antiferromagnet in 29 of 41, and gave moments to 30 of 43 that have no magnetic order."}, "notes": ["The moments are spins alone, and a site's is that within a sphere whose radius is about 0.4 of its atom's shortest bond.", "The values with spin–orbit coupling rest on a further run, with no atom moved and the spins started along c. All the others leave it out. A small change in an actinide's spin doesn't show that the coupling matters little.", "A partly filled 5f shell has several states in r²SCAN, and a calculation can end in one that is up to 0.1 eV per atom above the lowest, with another gap and another ranking of the magnetic orders.", "The moments on plutonium are the spins alone, without the orbital moment, which opposes the spin and is usually as large or larger. The real moments on plutonium, and their order, may be quite different, or they may vanish. With five 5f electrons plutonium's real moment is about 1 μB at most, and with six it is zero, so a larger spin here doesn't mean a larger real moment.", "r²SCAN puts the filled 5f levels of plutonium too high and the empty ones too low, so the real gap may be much wider than r²SCAN's, as it was by 1.5 to 2 eV in our tests of three dioxides."], "caution": "Some of these results are doubtful; see the notes after them.", "structure": {"cell": {"a": 8.614, "c": 21.088}, "sites": [["Tl", "3a", 0, 0, 0], ["In", "3a", 0, 0, 0.2023], ["In", "3a", 0, 0, 0.7225], ["Pu", "3a", 0, 0, 0.5152], ["I", "9b", -0.0079, 0.7139, 0.6074], ["I", "9b", 0.0603, 0.344, 0.1024]], "relaxed_in": "r²SCAN+rVV10", "starting_structure": "a calculated one from the Alexandria database"}, "values": {"magnetic_order": "ferromagnetic", "kind_of_order_is_decided_in_this_method": false, "net_moment_μB_per_formula_unit": 5.0, "magnetisation_T": 0.13, "site_moments_μB": {"Pu": 4.94}, "with_spin_orbit": {"sizes_of_spin_moments_μB": {"Pu": 4.76}, "net_spin_moment_μB_per_formula_unit": 4.87}, "without_it_on_the_same_k_points": {"sizes_of_spin_moments_μB": {"Pu": 4.94}, "net_spin_moment_μB_per_formula_unit": 5.0}, "list_of_orders_from_another_structure_or_filling": [{"order": "spins opposed in 2/3 of the Pu–Pu pairs at 8.54 Å and 1/3 at 8.69 Å", "energy_meV_per_magnetic_atom": -22}, {"order": "spins opposed in 2/3 of the Pu–Pu pairs at 8.54 Å and 2/3 at 8.69 Å", "energy_meV_per_magnetic_atom": -22}, {"order": "parallel spins", "energy_meV_per_magnetic_atom": 0}, {"order": "spins opposed in none of the Pu–Pu pairs at 8.54 Å and all at 8.69 Å", "energy_meV_per_magnetic_atom": 0.4}]}, "ground_state": {"method": "r²SCAN+rVV10", "program": "dft", "energy_above_hull_meV_per_atom": 55}, "notes_on_the_results": {"notes": ["By their coarse meshes of k-points, the list's energies can be several meV off.", "The magnetic order is undecided, since the lowest states are too close to rank with confidence. One of them has opposed spins and no net moment, and the values are for another.", "This is the lowest state found from eight collinear starts. The list's distances and energies, per Pu, are from rougher runs with fewer k-points, on the structure to which parallel spins first relaxed. With the two compared states relaxed and with the full k-points, the best other state lies 0.1 meV per Pu higher. The gap depends on the order: in r²SCAN+rVV10 and on the same k-points, another state, with opposed spins and no net moment, has a gap that is 0.08 eV wider.", "Parallel spins gain 31 meV per Pu by a distortion that changes the crystal's symmetry, to which an opposed order led, and the comparison allows for that. Much of that gain may come from another filling of the f orbitals, and not from the atoms' moves.", "A distortion to a lower symmetry strains the crystal by up to 0.3% and shifts atoms by up to 0.03 Å, which is averaged out in the structure that is given.", "The list is from before parallel spins gained 31 meV per Pu, so its differences hold much of that gain, and aren't couplings of the spins."]}}